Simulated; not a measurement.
{"formula": "LaYInGa", "space_group": "P4mm", "property": "orbital make-up of the electronic states", "method": {"name": "r²SCAN, with Löwdin's projections of the states", "program": "our DFT code", "known_error": "In our tests on 61 crystals, our DFT code and VASP agreed within 0.05 eV on a centre and 1 point on a share nine times in ten, but another choice of orbitals often changes a share by 10 to 60% of itself, and typically moves a centre by 0.1 eV, or by 0.3 for an early metal's d and 0.7 for a metal's p."}, "notes": ["Our DFT code projects the states on free atoms' orbitals, made orthogonal by Löwdin's method, and our own script averages over energy, so counts and shares are approximate.", "A shell's centre is the mean energy of the middle 80% of its filled states, over all its element's atoms, and its marks are the means around their 10% and 90% points. Its count includes its share of the bonds, so a formally empty shell has one too.", "Energies are from the Fermi level, and states are counted down to −12 eV, or −17 for La 5d, Y 4d, In 5s, In 5p, Ga 4s and Ga 4p. A shell may have gaps between its marks, so its centre is a mean and needn't be a level. Weight in a distant band can pull a mark far out, and the centre too.", "Densities of states are of both spins, and are converged to about 5%, except beside narrow peaks and in dips. Those at the Fermi level are averaged over about 0.1 eV, so beside a steep edge they take in its tail.", "The rest of the states lies in shells that aren't named, such as most elements' outer s, or in no orbital, as between the atoms. Most metals' empty p shells aren't projected on, so their neighbours' counts and shares take in part of that weight.", "The d shells of La and Y are wide enough to take in part of the neighbours' states, so their weight in the filled states and at the Fermi level can be too high.", "The f shell of La is empty in the free atom, so its count is mixed in from other states, and its weight in the filled states and at the Fermi level depends much on the projection.", "These states are calculated without spin–orbit coupling, which would split In 5p."], "structure": {"cell": {"a": 3.739, "c": 7.628}, "sites": [["La", "1a", 0, 0, 0], ["Y", "1a", 0, 0, 0.4719], ["In", "1b", 0.5, 0.5, 0.715], ["Ga", "1b", 0.5, 0.5, 0.259]], "relaxed_in": "r²SCAN", "starting_structure": "a calculated one from the Alexandria database"}, "values": {"filled_shells": {"La 5d": {"electrons_per_atom": 2.2, "centre_eV": -1.85, "lower_mark_eV": -5.7, "upper_mark_eV": -0.3}, "La 4f": {"electrons_per_atom": 0.2, "centre_eV": -1.02, "lower_mark_eV": -3.3, "upper_mark_eV": -0.1}, "Y 4d": {"electrons_per_atom": 2.0, "centre_eV": -2.12, "lower_mark_eV": -5.8, "upper_mark_eV": -0.3}, "In 5s": {"electrons_per_atom": 1.2, "centre_eV": -5.59, "lower_mark_eV": -6.9, "upper_mark_eV": -3.0}, "In 5p": {"electrons_per_atom": 2.1, "centre_eV": -1.85, "lower_mark_eV": -4.8, "upper_mark_eV": -0.5}, "Ga 4s": {"electrons_per_atom": 1.2, "centre_eV": -6.18, "lower_mark_eV": -7.3, "upper_mark_eV": -3.8}, "Ga 4p": {"electrons_per_atom": 2.1, "centre_eV": -1.79, "lower_mark_eV": -4.1, "upper_mark_eV": -0.6}}, "states_at_the_fermi_level_per_eV_per_atom": 0.59, "mean_states_per_eV_per_atom_in_ranges_from_the_fermi_level": {"−1.5 to 0 eV": 0.65, "−0.3 to 0 eV": 0.58, "0 to 0.3 eV": 0.46, "0 to 1.5 eV": 0.97}, "shares_at_the_fermi_level_percent": {"La 5d": 33, "Y 4d": 25, "In 5p": 14, "Ga 4p": 13, "La 4f": 6, "Ga 4s": 2, "In 5s": 2, "the rest": 4}, "states_at_the_fermi_level_per_eV_per_atom_of_its_element": {"La 5d": 0.78, "La 4f": 0.13, "Y 4d": 0.59, "In 5s": 0.054, "In 5p": 0.33, "Ga 4s": 0.057, "Ga 4p": 0.32}}, "ground_state": {"method": "r²SCAN", "program": "our DFT code", "energy_above_hull_meV_per_atom": 80, "magnetic_order": "none"}, "notes_on_the_results": {"notes": ["Within 1.5 eV of the Fermi level the density of states, per eV and atom and averaged over about 0.1 eV, is highest (2.02) at +0.90 eV. It stays above half of that from +0.58 to +1.18 eV. Within 1.5 eV of the Fermi level it is lowest (0.31) at +0.30 eV."]}, "run_times": {"this_property": ["Our DFT code, r²SCAN single point with density of states (4 atoms, 500 k-points, 2,916-point k-mesh for the density of states): 41 s on 4 vCPUs (AMD EPYC)."]}}